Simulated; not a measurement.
{"film": "amorphous Ga–Zn oxide (Ga:Zn = 2:1)", "defect": "an oxygen vacancy", "method": "Plane-wave PAW DFT in VASP 6.6.1, with the potentials In_d, Ga_d_GW, Zn, O and H, at 450 eV, in a periodic amorphous cell of about 72 metal atoms, made self-consistent at the one k-point (¼, ¼, ¼). Each run begins with a rough one in PBEsol, which in a charged cell gives a BRMIX warning, as it starts from neutral atoms. Every run is a single point at a structure that r²SCAN relaxed in our DFT code, in a cell that a learned potential had quenched. A defect's structure is a minimum from a search about one site. It needn't be the lowest there, nor its charge the stable one. The cell has one defect for about 100 O, and a uniform background cancels any charge. Its O are matched to the perfect film's by the least movement, which also names any vacant site, and a distance from the defect is from the nearest of that site and its H. r²SCAN and LAK are meta-GGAs, and HSE06 is a screened hybrid. A quadrupole coupling, as NMR sees it, is C_Q = eQV_zz/h, where V_zz is the largest principal value in size of the electric field gradient at the nucleus, with the atoms at rest and no spin. η is that tensor's asymmetry, from 0 to 1, and near 1 the sign of C_Q means little. Q is 2.85783 for ²H, −25.58 for ¹⁷O, 772 for ¹¹⁵In, 107 for ⁷¹Ga and 122 for ⁶⁷Zn, in mb (Pyykkö, Mol. Phys. 116, 1328, 2018), the last good to 8%. The cores are frozen, so their polarisation is left out. The atoms described are any H, any hydroxyl's O, the nearest metal to any H on metal and, where electrons are trapped, the nearby metal or pair of metals whose spheres gain most s electrons in r²SCAN. Beside an H, those must also match the metals that hold the electrons in our DFT code. If that leaves no O or no metal, the most changed one is added, which is that within 4 Å whose 1s level the defect moves most, up or down. In, Ga and Zn count as bonded to O within 2.65, 2.35 and 2.5 Å, and to H within 2.45, 2.2 and 2.25, and H to O within 1.3.", "film's_making": "The film is modelled by 8 cubic, periodic and stoichiometric cells of 168 atoms, with no surface and no hydrogen of their own. A learned potential cooled each from a melt, at 10 K/ps from 1,900 to 700 K, at no pressure. r²SCAN relaxed the cells to zero pressure, though a cube keeps a shear stress of about 1 GPa, and aged them: it put a vacancy (neutral, and +2) or a proton at each O, or a hydride beside each metal atom, relaxed, undid that and relaxed again, and kept any form that was over 0.04 eV lower with no O–O or metal–metal bond. A wider search can still find lower ones. A sputtered or ALD film isn't made so, and its structure may differ.", "known_errors": "Against PySCF's r²SCAN with all electrons in 11 small molecules, the gradients at In, Ga and Zn were on average 10 to 12% too small with the usual potentials, and 2 to 4% with semicore ones, which free the next s and p shells. With either they were about 4% too small at O, and 3% too large at H. In four cells of amorphous InGaZnO₄, semicore potentials raised In's by 10%, Ga's by 9% and Zn's by 4%. No value here is corrected for that. In five defects' cells with the usual potentials, a cutoff of 600 eV or four k-points moved an element's in r²SCAN by under 1% on average. No larger cell was tried, and no second code has repeated a film.", "lab_check": "Against seven measured couplings of Zn, Ga and O in crystalline oxides and hydroxides, r²SCAN's median miss was 20%, which misses our bar of 15%, LAK's 20% and HSE06's 18%. r²SCAN's were 20 to 26% too small at three Ga, 43% at the one Zn, and up to 17% too large at three O. With semicore potentials, which we tried afterwards, its median miss was 18%. We found none at In or H, or in a film.", "series": "Quadrupole couplings: oxygen vacancies in amorphous Ga–Zn oxide (Ga:Zn = 2:1)", "cell": {"name": "cell 6, site 112", "atoms_with_no_defect": "Ga48 Zn24 O96", "side_Å": 12.84, "film's_density_g/cm³": 5.08}, "charge": "0", "metals_about_the_vacant_site_in_the_perfect_film": "Ga3", "atoms_within_4_Å_of_the_defect_or_described_below,_by_their_numbers_in_this_cell,_xyz_in_Å": "the vacant site: 0.00 0.00 0.00; Ga 39: 0.26 0.39 1.22; Ga 29: -1.80 0.00 -0.02; O 113: 1.76 1.27 0.37; O 100: 0.48 -1.00 2.45; O 122: -0.49 -2.64 0.39; Ga 1: 2.05 1.40 -1.45; O 90: 0.11 1.79 2.48; O 75: -2.49 0.97 -1.70; O 158: -2.70 -1.53 -0.63; O 165: -0.64 -0.96 -2.98; O 139: 0.69 1.72 -2.63; O 126: 2.68 -0.27 -1.84; O 114: -0.84 3.15 -0.05; O 130: -2.94 0.92 1.18; Zn 51: -0.87 -2.46 2.23; Ga 4: 0.82 -3.40 -0.54; Zn 65: -2.54 -0.93 -2.49; Ga 33: 3.42 -1.35 -0.54; Zn 70: -0.07 3.38 -1.76; Ga 25: -0.37 3.44 1.68; Ga 36: -1.96 -3.25 -0.69; Ga 34: 0.09 0.45 -3.88; Zn 55: 2.46 2.73 1.40; Zn 67: -2.75 2.85 0.43; O 133: 2.55 -2.97 -0.76", "about_this_form": ["The film doesn't go back once this defect is undone, so its changes include a lasting rearrangement."], "nuclei": [{"nucleus": "¹⁷O of atom 90", "is": "the most changed O within 4 Å", "neighbours_(and_how_many_O_each_metal_has)": "Ga at 1.89 Å (3 O), Ga at 1.89 Å (4 O), Zn at 1.95 Å (4 O)", "from_the_defect_Å": 3.06, "in_the_perfect_film": "Ga at 1.88 Å (4 O), Ga at 1.92 Å (4 O), Zn at 2.05 Å (4 O), Zn at 2.11 Å (4 O)", "moved_from_there_Å": 0.33, "in_the_perfect_film_in_r²SCAN": {"C_Q_MHz": 2.11, "η": 0.52}, "C_Q_MHz": {"r²SCAN": 3.97, "LAK": 3.81, "HSE06": 4.08}, "η": {"r²SCAN": 0.23, "LAK": 0.24, "HSE06": 0.2}}, {"nucleus": "⁷¹Ga of atom 29", "is": "a metal with a share of the trapped electrons", "neighbours": "O at 1.89, 1.90 and 2.06 Å; nearest metal Ga at 2.43 Å", "from_the_defect_Å": 1.8, "in_the_perfect_film": "O at 1.81, 1.85, 1.85 and 1.95 Å; nearest metal Zn at 2.71 Å", "moved_from_there_Å": 0.24, "s_electrons_gained_in_r²SCAN": 0.12, "in_the_perfect_film_in_r²SCAN": {"C_Q_MHz": 22.9, "η": 0.45}, "C_Q_MHz": {"r²SCAN": 30.8, "LAK": 31.7, "HSE06": 31.8}, "η": {"r²SCAN": 0.82, "LAK": 0.87, "HSE06": 0.85}}, {"nucleus": "⁷¹Ga of atom 39", "is": "a metal with a share of the trapped electrons", "neighbours": "O at 1.87, 1.89 and 1.94 Å; nearest metal Ga at 2.43 Å", "from_the_defect_Å": 1.31, "in_the_perfect_film": "O at 1.80, 1.86, 1.88 and 1.90 Å; nearest metal Ga at 2.78 Å", "moved_from_there_Å": 0.77, "s_electrons_gained_in_r²SCAN": 0.07, "in_the_perfect_film_in_r²SCAN": {"C_Q_MHz": -23.6, "η": 0.57}, "C_Q_MHz": {"r²SCAN": 19.8, "LAK": 20.5, "HSE06": 20.7}, "η": {"r²SCAN": 0.93, "LAK": 0.99, "HSE06": 0.95}}], "other_atoms_within_4_Å": {"columns": "the atom (and its neighbours), its distance from the defect in Å, C_Q in MHz in the perfect film in r²SCAN, the same here in r²SCAN, LAK and HSE06, and η here in r²SCAN", "rows": ["O 113 (Ga2Zn, was Ga3Zn) 2.20 3.98 5.24 4.97 5.38 0.21", "O 100 (Ga2Zn) 2.69 5.23 -5.00 -4.72 -5.18 0.91", "O 122 (Ga2Zn) 2.71 4.83 4.08 3.88 4.20 0.94", "Ga 1 (4 O, was 5 O) 2.88 21.7 16.5 16.4 17.2 0.56", "O 75 (Ga3Zn) 3.16 2.89 -2.63 -2.54 -2.70 0.96", "O 158 (Ga2Zn) 3.17 -3.56 -3.77 -3.60 -3.93 0.70", "O 165 (GaZn2) 3.19 4.06 3.93 3.57 4.12 0.74", "O 139 (Ga2Zn) 3.21 4.98 5.69 5.24 5.91 0.76", "O 126 (Ga2Zn) 3.26 5.64 5.50 5.10 5.70 0.45", "O 114 (GaZn2, was Ga2Zn2) 3.27 -4.02 4.87 4.58 5.00 0.47", "O 130 (Ga2Zn2, was GaZn2) 3.30 4.00 1.60 1.47 1.71 0.95", "Zn 51 (4 O) 3.43 19.7 28.0 28.3 28.3 0.84", "Ga 4 (4 O) 3.54 -29.6 -25.3 -25.3 -26.6 0.57", "Zn 65 (4 O) 3.68 28.7 26.5 26.8 26.9 0.90", "Ga 33 (4 O) 3.71 -16.1 -16.0 -16.1 -16.8 0.57", "Zn 70 (4 O) 3.81 19.7 -16.6 -16.7 -17.2 0.21", "Ga 25 (4 O) 3.85 -23.3 21.2 21.3 22.0 0.70", "Ga 36 (5 O) 3.85 -4.6 -10.9 -10.9 -11.2 0.14", "Ga 34 (4 O) 3.91 12.0 10.0 9.9 10.4 0.98", "Zn 55 (4 O, was 5 O) 3.93 22.2 31.8 32.4 32.3 0.51", "Zn 67 (4 O) 3.98 22.4 23.9 24.2 -24.9 1.00", "O 133 (Ga3) 3.99 5.88 5.96 5.63 6.13 0.43"]}, "run_times": ["r²SCAN ground state, with core levels and field gradients, in VASP, 2 runs (167 to 168 atoms): 411 to 639 s each on 16 vCPUs (AMD EPYC, Intel Xeon).", "LAK ground state, with core levels and field gradients, in VASP (167 atoms): 582 s on 16 vCPUs (AMD EPYC).", "HSE06 ground state, with core levels and field gradients, in VASP (167 atoms): 3,333 s on 16 vCPUs (Intel Xeon)."]}